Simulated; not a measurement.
{"formula": "CaLaON", "space_group": "P4/mmm", "property": "large polarons", "method": {"name": "r²SCAN, by Fröhlich's model and Feynman's solution of it, from the band masses, the Born charges and the vibrations at Γ", "program": "dft", "known_error": "In our tests on six simple semiconductors and halides, the electrons' coupling lay within 20% of the value that follows from measurements in five (listed by Devreese, arXiv:cond-mat/0004497) and was half of it in CuCl (whose measured phonon we took from memory), and holes, edges of d or f bands and compounds of Pb, Bi or Po weren't tested."}, "notes": ["Masses are in electron masses, at the polar phonons' energy from each band edge, and α is the Fröhlich coupling. The model leaves out short-range forces, which can trap a carrier whatever its α."], "caution": "Some of these results are doubtful; see the notes after them.", "structure": {"cell": {"a": 3.635, "c": 5.031}, "sites": [["Ca", "1a", 0, 0, 0], ["La", "1d", 0.5, 0.5, 0.5], ["O", "1c", 0.5, 0.5, 0], ["N", "1b", 0, 0, 0.5]], "relaxed_in": "r²SCAN", "starting_structure": "a calculated one from the Open Quantum Materials Database"}, "values": {"electron_frohlich_coupling": 1.57, "electron_polaron_binding_meV": 99, "electron_polaron_mass_m_e": 0.55, "hole_frohlich_coupling": 2.03, "hole_polaron_binding_meV": 129, "hole_polaron_mass_m_e": 0.98, "mean_longitudinal_polar_phonon_meV": 62}, "ground_state": {"method": "r²SCAN", "program": "dft", "energy_above_hull_meV_per_atom": 71, "magnetic_order": "none"}, "notes_on_the_results": {"notes": ["ε∞ is 6.19 and ε₀ is 191, and 1/ε∞ − 1/ε₀, as a mean over directions, is 0.157. The longitudinal polar modes that screen most lie at about 65 meV.", "Electrons, at Γ: the conductivity mass is 0.39, and α uses ⟨√m⟩² = 0.44. Summed over the polar modes, α is 1.57, and with a mean phonon of 62 meV the length √(ħ/2mω) is 11.8 Å. The polaron is bound by 99.3 meV, and its mass is 0.55. With the band's anisotropy, the coupling is taken to add to the polaron's mass as α = 1.80 would in a round band. By direction and band, the masses run from about 0.28 to 1.5 or more, so one mass stands for them only roughly.", "Holes, at M: the conductivity mass is 0.62, and α uses ⟨√m⟩² = 0.74, over 2 bands. Summed over the polar modes, α is 2.03, and with a mean phonon of 62 meV the length √(ħ/2mω) is 9.1 Å. The polaron is bound by 129 meV, and its mass is 0.98. With the band's anisotropy, the coupling is taken to add to the polaron's mass as α = 2.28 would in a round band. The bands' mixing, which is left out, would make the polaron heavier. By direction and band, the masses run from about 0.25 to 2.0 or more, so one mass stands for them only roughly.", "With so narrow a calculated gap, ε∞ and a light band's mass can be far off, and the polarons' values with them.", "The remaining notes are on the crystal's structure and ground state.", "In r²SCAN, a gap as narrow as this crystal's is often half the real one, or less."]}, "run_times": {"this_property": ["r²SCAN DFPT Γ-point phonons, permittivity and Born charges with their ground state (4 atoms, 576 k-points, further k-points of its own for the field's response): 13 s on 16 vCPUs (AMD EPYC).", "r²SCAN DFPT Γ-point phonons with their ground state (4 atoms, 2,268 k-points): 19 s on 16 vCPUs (AMD EPYC).", "r²SCAN single point with band energies, 2 runs (4 atoms, 360 k-points, bands at 49 k-points): 7 s each on 4 vCPUs (Intel Xeon).", "Together these used 9.5 vCPU-minutes."]}}